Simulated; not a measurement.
{"formula": "NiCoFeO4", "space_group": "Imma", "property": "lattice thermal conductivity", "of": {"temperature_K": 600}, "method": {"name": "the phonons' Boltzmann equation with three-phonon, four-phonon and isotope scattering but none by spins, and wave-like tunnelling between branches, on forces from r²SCAN+U", "program": "The DFT code, phono3py 4.13 and FourPhonon 1.3, with our own scripts for the force constants", "known_error": "In our test of r²SCAN near 300 K on 44 crystals that are bonded in three dimensions, it lay typically 13% above single crystals' measured values and 50% above polycrystals', and one in ten was off by a factor of 2. None of those was a metal or a magnet, or held hydrogen."}, "notes": ["The conductivity is a mean over directions, for the perfect lattice as it is at 0 K, whether or not that survives to this temperature.", "The force constants were fitted to the forces in 100 randomly displaced supercells, with Born charges found by perturbation theory with PBEsol+U, on the crystal as relaxed in that, with a U of 3.32 eV on Co, 3.5 eV on Fe and 6.2 eV on Ni.", "The strongest bonds set the cubic forces' share, which says little of a loosely held atom.", "The carriers' medians are weighted by the heat that each mode carries, and that of the free path needn't be the product of the other two. These medians follow whichever modes still carry the heat, so more scattering can raise them.", "Branches are counted from the lowest at each wavevector.", "The phonons' mesh has 490 wavevectors, and a listed mode's share of the heat is that of all its equivalent wavevectors together. The modes nearest Γ also stand for the longer waves that the mesh misses, so their shares, and those of the lowest frequencies, depend on the mesh.", "Tunnelling between branches is in the conductivity, and is left out of the shares of the heat and of the medians.", "The crystal is taken as perfectly ordered, and any mixing of its elements on one kind of site, as in a solid solution, would usually lower the conductivity, and greatly if their masses differ widely.", "An element's sites are numbered in the order in which the structure lists them.", "The heat capacity and the diffusivity too are the vibrations' alone.", "Wavevectors q are in the reciprocal axes of the conventional cell.", "The remaining notes are on the crystal's structure and ground state.", "In our tests on oxides, the gap in r²SCAN with a U missed measured ones by 0.5 eV on average, and was about as often too wide as too narrow.", "r²SCAN+U can choose the wrong magnetic order, or give one to a crystal that really has none."], "caution": "Some of these results are doubtful; see the notes after them.", "values": {"conductivity_W_per_m_K": 17, "conductivity_by_axis_W_per_m_K": {"a": 18, "b": 16, "c": 16}, "isotopically_pure_conductivity_W_per_m_K": 17, "conductivity_in_100_nm_grains_W_per_m_K": 9.9, "conductivity_by_axis_within_one_100_nm_grain_W_per_m_K": {"a": 11, "b": 9.4, "c": 9.3}, "frequency_below_which_heat_is_carried_in_100_nm_grains_cm-1": {"50%": 117, "90%": 310}, "percent_of_heat_by_the_lowest_three_branches_in_100_nm_grains": 70, "lattice_thermal_diffusivity_mm2_per_s": 4.3, "isochoric_heat_capacity_MJ_per_m3_K": 3.87, "heat_carriers": {"median_free_path_nm": 60, "median_speed_km_per_s": 3.8, "median_lifetime_ps": 14, "percent_of_heat_capacity_that_carries_half_the_heat": 0.78}, "frequency_below_which_heat_is_carried_cm-1": {"50%": 87, "90%": 243}, "percent_of_heat_by_frequency_cm-1": {"0 to 50": 21, "50 to 100": 37, "100 to 150": 23, "150 to 200": 6, "200 to 250": 4, "250 to 300": 3, "300 to 350": 2, "over 350": 4}, "percent_of_heat_by_branch": {"1": 23, "2": 35, "3": 24, "4": 2, "5": 2, "6": 1, "7 to 42": 13}, "modes_that_carry_the_most_heat": [{"branch": 3, "at": "q = (0, 1/7, 0)", "equivalent_wavevectors": 2, "frequency_cm-1": 60, "speed_km_per_s": 7.2, "lifetime_ps": 44, "percent_of_heat": 3.2}, {"branch": 2, "at": "q = (1/7, 1/7, 1/5)", "equivalent_wavevectors": 8, "frequency_cm-1": 58, "speed_km_per_s": 4.1, "lifetime_ps": 37, "percent_of_heat": 2.6}, {"branch": 2, "at": "q = (0, 0, 1/5)", "equivalent_wavevectors": 2, "frequency_cm-1": 33, "speed_km_per_s": 4.1, "lifetime_ps": 110, "percent_of_heat": 2.5}, {"branch": 3, "at": "q = (1/7, 0, 0)", "equivalent_wavevectors": 2, "frequency_cm-1": 62, "speed_km_per_s": 7.4, "lifetime_ps": 32, "percent_of_heat": 2.5}, {"branch": 3, "at": "q = (1/7, 0, 1/5)", "equivalent_wavevectors": 4, "frequency_cm-1": 87, "speed_km_per_s": 7.3, "lifetime_ps": 19, "percent_of_heat": 2.5}, {"branch": 2, "at": "q = (1/7, 0, 0)", "equivalent_wavevectors": 2, "frequency_cm-1": 34, "speed_km_per_s": 4.1, "lifetime_ps": 100, "percent_of_heat": 2.4}, {"branch": 2, "at": "q = (1/7, 1/7, 0)", "equivalent_wavevectors": 4, "frequency_cm-1": 48, "speed_km_per_s": 4.1, "lifetime_ps": 60, "percent_of_heat": 2.4}, {"branch": 3, "at": "q = (0, 0, 1/5)", "equivalent_wavevectors": 2, "frequency_cm-1": 58, "speed_km_per_s": 7.1, "lifetime_ps": 34, "percent_of_heat": 2.4}], "heat_capacity_weighted_anharmonic_linewidth_percent_of_frequency": 1.4, "cubic_forces_at_classical_thermal_displacements_percent_of_harmonic": 23, "four_phonon_percent_of_heat_carrying_phonons_scattering": 6, "tunnelling_percent_of_conductivity": 3}, "structure": {"cell": {"a": 5.782, "b": 5.772, "c": 8.254}, "sites": [["Ni", "4a", 0, 0, 0], ["Co", "4c", 0.25, 0.25, 0.25], ["Fe", "4e", 0, 0.25, 0.6164], ["O", "8h", 0, 0.0245, 0.248], ["O", "8i", 0.2411, 0.25, 0.018]], "relaxed_in": "r²SCAN+U (U = 2.4 eV on Ni, 2.3 eV on Co and 2.5 eV on Fe)", "starting_structure": "a guess, made by putting other elements into another crystal's structure, and relaxing or resizing it with learned potentials"}, "ground_state": {"method": "r²SCAN+U", "program": "dft", "energy_above_hull_meV_per_atom": 12, "magnetic_order": "ferrimagnetic"}, "notes_on_the_results": {"notes": ["Those differ slightly, which adds to the error of any difference between the runs, and can by itself fail a check.", "The forces are those of the ferrimagnetic state that was calculated, at 0 K. Its spins or orbitals then have less symmetry than the crystal, so the fit averages the force constants over their domains, and misses the harmonic forces by 1.4%. Heat that the spins carry is left out, and so is their scattering of phonons. That scattering would lower the lattice's part, above all where the spins are disordered. In our test at 300 K, MnF₂, MnO and MnTe, and NiO and Fe₂O₃ with a U, came out at 0.7 to 1.4 times their measured conductivities, but Cr₂O₃ at 3.4 times.", "The conductivity would be 6% higher without four-phonon scattering, and unchanged in the relaxation-time approximation.", "Our own correction for the longest sound waves, which phono3py's mesh samples poorly, gives 15% of the conductivity.", "The grains' walls are taken to scatter every phonon. The conductivity in grains includes 0.52 W/(m K) of tunnelling, which was calculated again with the walls' scattering added to the modes' widths. The values by axis within one grain include tunnelling.", "Tunnelling isn't calculated again for the mean values without four-phonon scattering and with one isotope of each element, but is held at 0.51 W/(m K).", "By the fitted force constants, the lowest optical mode at Γ is 183 cm⁻¹, with 73% of its kinetic energy on Ni, 12% on Co and 11% on O; and the lowest mode of the waves that double the cell, at q = (0, 1/2, 1/2), is 104 cm⁻¹, moving the atoms mostly along a, with 30% of its kinetic energy on Co, 27% on O (14% on O1 and 13% on O2), 23% on Ni and 19% on Fe. A mode can be low because its atoms are heavy, so these shares needn't show which atom is held most loosely.", "A separate calculation of its harmonic spectrum, by frozen waves, found no imaginary mode at its own wavevectors."]}, "run_times": {"this_property": ["Drawing of randomly displaced supercells: 2 s on 4 vCPUs (AMD EPYC).", "r²SCAN+U single point, 101 runs (spin-polarised): from 42 s (42 atoms, 12 k-points) to 5.2 min (70 atoms, 12 k-points) on 16 vCPUs (AMD EPYC), summing to 3.2 h.", "r²SCAN+U single point, 3 runs (56 atoms, spin-polarised): from 4.3 min (9 k-points) to 22 min (2×2×2 k-mesh) on 16 vCPUs (AMD EPYC), summing to 47 min.", "PBEsol+U single point (14 atoms, 4×4×4 k-mesh, spin-polarised): 13 s on 4 vCPUs (AMD EPYC).", "PBEsol+U relaxation, 2 runs (14 atoms, spin-polarised): 11 s (4×4×4 k-mesh, 6 steps) and 17 s (300 k-points, 2 steps) on 16 vCPUs (AMD EPYC).", "PBEsol+U single point with band energies, 3 runs (14 atoms, 300 k-points, spin-polarised): from 12 s (bands at 15 k-points) to 18 s (bands at 135 k-points) on 16 vCPUs (AMD EPYC), summing to 43 s.", "PBEsol+U DFPT permittivity and Born charges with their ground state (14 atoms, 180 k-points, 720-point k-mesh for the field's response in a reduced basis, spin-polarised): 7.9 min on 16 vCPUs (AMD EPYC).", "phono3py and FourPhonon, phonon Boltzmann transport with three-phonon scattering and randomly sampled four-phonon processes, after a fit of force constants to given forces (14 atoms, 490 three-phonon q-points): 3.6 min on 16 vCPUs (AMD EPYC).", "Together these used 67 vCPU-hours."]}}